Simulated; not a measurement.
{"formula": "SrLa2Co", "space_group": "R3m", "property": "relaxed structure and formation energy", "method": {"name": "r²SCAN", "program": "dft", "known_error": "On alloys and other crystals with few anions or none in our tests, it missed measured formation enthalpies by 0.05 eV per atom and volumes by 1.5% on average. Its competing phases and elements may have used one too. Put on one zero, their energies agreed within 0.13 meV per atom in nine of ten, but about one magnetic run in fifty ended in another state."}, "notes": ["A learned potential took the relaxation's first steps, and DFT finished it. No distortion of lower symmetry was looked for, except any that an order of spins or orbitals brings, so the crystal may be unstable against one.", "The hull is built from a list of measured and predicted phases of these elements, in the same method. Most of those were relaxed by a learned potential and then loosely by DFT, which in a few left the potential's cell as it was.", "In our tests the cohesive energies of 22 transition metals missed by 0.4 eV per atom on average, and a compound carries its elements' errors in proportion.", "The states at the Fermi level are averaged over about 0.1 eV.", "A label such as La1 counts that element's sites, in the structure's order.", "Our list of phases has no other structure of this formula, so none was compared.", "r²SCAN puts the magnetic metals Cr, Fe and Co too low in energy beside many of their compounds, so one that has been made can seem unstable, most of all where that element is among its competing phases. In our tests, the formation energies of CoSb, Co₂P, Zr₂Co, HfCo₂, FeGe, FeSi and Cr₃Si lay about 0.1 to 0.2 eV per atom above measured ones, but those of Pt's alloys with Cr or Fe (CrPt₃, FePt, FePt₃ and Fe₃Pt) lay about as far below.", "r²SCAN can give a metal moments that are too large, or that the real one lacks, and can choose the wrong order."], "caution": "Some of these results are doubtful; see the notes after them.", "values": {"formation_energy_eV_per_atom": 0.035, "energy_above_hull_meV_per_atom": 79, "cohesive_energy_eV_per_atom": 3.56, "band_gap_eV": 0.0, "states_at_fermi_level_per_eV_per_atom": 0.73, "unenhanced_sommerfeld_coefficient_mJ_per_K2_per_mol_of_atoms": 1.72, "density_g_per_cm3": 4.79, "volume_Å3_per_atom": 36.76, "magnetic_order": "ferromagnetic", "kind_of_order_is_decided_in_this_method": false, "net_moment_μB_per_formula_unit": 0.34, "dimensions_of_bonding": 3, "is_polar": true, "nearest_neighbours_Å": {"La–Co": 2.77, "Sr–Sr": 4.12}, "neighbours": {"Sr": "6 Sr at 4.12 Å and 6 La (3 at 4.24 and 3 at 4.34 Å)", "La1": "3 Co at 2.77 Å, 9 La (3 at 3.73 and 6 at 4.12 Å) and 3 Sr at 4.24 Å", "La2": "3 Co at 2.79 Å, 9 La (3 at 3.73 and 6 at 4.12 Å) and 3 Sr at 4.34 Å", "Co": "6 La (3 at 2.77 and 3 at 2.79 Å) [octahedron, angles 84 to 96°]"}, "lowest_mixture_of_other_formulas": [{"formula": "La4Co", "space_group": "I4_1/amd", "share_of_atoms": 0.417, "formation_energy_eV_per_atom": -0.05, "structure_is_from": "Alexandria"}, {"formula": "LaCo", "space_group": "P6_3/mmc", "share_of_atoms": 0.333, "formation_energy_eV_per_atom": -0.07, "structure_is_from": "our own calculations"}, {"formula": "Sr", "share_of_atoms": 0.25}], "energy_above_that_mixture_meV_per_atom": 79}, "structure": {"cell": {"a": 4.119, "c": 30.017}, "sites": [["Sr", "3a", 0, 0, 0], ["La", "3a", 0, 0, 0.2166], ["La", "3a", 0, 0, 0.4543], ["Co", "3a", 0, 0, 0.8362]], "relaxed_in": "r²SCAN", "before_relaxation": {"source": "a calculated one from the Alexandria database", "space_group": "R3m", "cell": {"a": 4.115, "c": 29.798}, "sites": [["Sr", "3a", 0, 0, 0], ["La", "3a", 0, 0, 0.2171], ["La", "3a", 0, 0, 0.453], ["Co", "3a", 0, 0, 0.8353]]}}, "notes_on_the_results": {"notes": ["The formation energy is relative to fcc Sr (ferromagnetic in r²SCAN, unlike the real metal; the moments lower it by about 8 meV per atom), double hcp La and ferromagnetic fcc Co (lower in r²SCAN than its usual form).", "The relaxed crystal is itself among the listed phases, one from Alexandria.", "The magnetic order is undecided, since a rougher run with opposed spins, which are slight within the atomic spheres, ended near or below parallel spins and wasn't followed up."]}, "run_times": {"relaxation_and_ground_state": ["The learned potential PET-OMat, first guess at the structure, which DFT may not use (4 atoms): 11 s on 4 vCPUs (AMD EPYC).", "r²SCAN single point, 7 runs: from 12 s (4 atoms, 392 k-points, light settings) to 55 s (8 atoms, 196 k-points, spin-polarised, light settings) on 4 vCPUs (AMD EPYC), summing to 3.4 min.", "r²SCAN single point (8 atoms, 196 k-points, spin-polarised, light settings): 54 s on 16 vCPUs (AMD EPYC).", "r²SCAN relaxation, 3 runs (4 atoms): from 27 s (338 k-points, spin-polarised, 5 steps) to 58 s (2,000 k-points, spin-polarised, 3 steps) on 16 vCPUs (AMD EPYC), summing to 2.0 min.", "r²SCAN single point with band energies (4 atoms, 2,000 k-points, bands at 180 k-points, spin-polarised): 58 s on 16 vCPUs (AMD EPYC).", "Together these used 76 vCPU-minutes."]}}